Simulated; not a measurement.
{"formula": "Ca2YbCu2O4Cl2", "space_group": "I4/mmm", "property": "plasma frequency and Fermi velocity", "method": {"name": "r²SCAN+U (U = 3 eV on Cu)", "program": "The DFT code and BoltzTraP2 26.3.1", "known_error": "In our tests on 28 metals, its plasma frequencies missed the measured ones by 13% in the median and were mostly too high, most of all in the magnets Fe and FeSn, at 1.7 and 2.6 times the measured."}, "notes": ["These figures depend on the U, and this method can leave a real Mott insulator metallic.", "These are the figures of the magnetic order that is given, and can change much with that order.", "The remaining notes are on the crystal's structure and ground state.", "r²SCAN binds trivalent Yb too weakly, by about 0.6 eV for each Yb atom beyond its usual error, and divalent YbCl₂ by 0.4, in our tests against measurement. It also puts Yb's filled 4f levels too high, which narrows the gap of a compound of divalent Yb or closes it.", "r²SCAN+U can choose the wrong magnetic order, or give one to a crystal that really has none."], "caution": "Some of these results are doubtful; see the notes after them.", "values": {"plasma_frequency_eV": null, "rms_fermi_velocity_1e5_m_per_s": null, "resistivity_times_mean_free_path_1e-16_ohm_m2": null}, "structure": {"cell": {"a": 3.89, "c": 20.99}, "sites": [["Ca", "4e", 0, 0, 0.1475], ["Yb", "2a", 0, 0, 0], ["Cu", "4e", 0, 0, 0.431], ["O", "8g", 0, 0.5, 0.0715], ["Cl", "4e", 0, 0, 0.2982]], "relaxed_in": "r²SCAN+U (U = 3 eV on Cu)", "starting_structure": "a calculated one from the Open Quantum Materials Database"}, "ground_state": {"method": "r²SCAN+U", "program": "dft", "energy_above_hull_meV_per_atom": 86, "magnetic_order": "antiferromagnetic"}, "notes_on_the_results": {"notes": ["The sums over the Fermi surface are at 300 K, without spin–orbit coupling, averaged over magnetic domains. The plasma frequency is Drude's, unscreened. All electrons are taken to have one mean free path λ, which isn't calculated. Correlations that make electrons heavier are left out. The figures below failed a check, so they are only a guide, and aren't given as values.", "The plasma frequency is 1.93 eV in the ab plane and 0.08 along c, with a root mean square of 1.57. The root-mean-square velocity is 1.27 × 10⁵ m/s. On their own k-mesh, these sums have 0.84 states per eV and atom at the Fermi level.", "The resistivity times λ is 44.7 × 10⁻¹⁶ Ω m² in the ab plane and 4200 along c, with a harmonic mean of 66.7. A product of over 999 isn't given as a value, since it is only rough, and the k-mesh's noise can make it far too low.", "These figures aren't quite converged: between the two densest k-meshes that were used, the lowest, the middle and the highest plasma frequency differ by 0.06, 0.01 and 0.06 eV, and their root mean square by 2%.", "A plasma frequency under 0.2 eV may be mostly the k-mesh's noise.", "These figures fail our check of the slopes at some points, where the interpolated ones are about 8% too shallow.", "The remaining notes are on the crystal's structure and ground state.", "The crystal comes out as a metal with its U, which suits insulators: a U favours moments, and an order of charges or orbitals that would open a gap can be missed."]}, "run_times": {"this_property": ["r²SCAN+U single point with band energies, 48 runs (22 atoms, 320 k-points, spin-polarised): from 10 min (bands at 205 k-points) to 30 min (bands at 320 k-points) on 16 vCPUs (Intel Xeon), summing to 13 h.", "BoltzTraP2, band interpolation and Boltzmann transport, 4 runs (22 atoms, 10 bands): from 3 s (69 irreducible k-points) to 15 s (1,530 irreducible k-points) on 4 vCPUs, summing to 29 s.", "BoltzTraP2, band interpolation and Boltzmann transport, 2 runs (22 atoms, 10 bands): 37 s (3,946 irreducible k-points) and 5.2 min (11,080 irreducible k-points) on 32 vCPUs (AMD EPYC).", "Together these used 208 vCPU-hours."]}}